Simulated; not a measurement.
{"formula": "Tb2S3", "space_group": "Pnma", "property": "band gap", "method": {"name": "HSE06, without phonons or spin–orbit coupling", "program": "our DFT code", "known_error": "In our tests on six semiconductors with 4f electrons in the core, HSE06's gap was narrower than the measured one, mostly an edge of absorption, by 0.35 eV on average and by up to 0.6."}, "notes": ["Real 4f levels can lie within the gap, and absorb light below it.", "The remaining notes are on the crystal's structure and ground state.", "Tb is calculated as trivalent, with its 4f electrons held in the core, so their moment and levels are left out. Its PAW file is pslibrary's, regenerated with an added f projector that was set by agreement with VASP."], "values": {"band_gap_eV": 1.32, "gap_type": "direct", "valence_top_at": "Γ", "conduction_bottom_at": "Γ", "least_direct_gap_eV": 1.32}, "structure": {"cell": {"a": 10.676, "b": 3.886, "c": 10.503}, "sites": [["Tb", "4c", 0.01, 0.25, 0.1866], ["Tb", "4c", 0.1919, 0.25, 0.504], ["S", "4c", 0.1193, 0.25, 0.9444], ["S", "4c", 0.2724, 0.25, 0.1961], ["S", "4c", 0.454, 0.25, 0.8731]], "relaxed_in": "r²SCAN", "starting_structure": "a calculated one from the Materials Project"}, "ground_state": {"method": "r²SCAN", "program": "our DFT code", "energy_above_hull_meV_per_atom": 0, "band_gap_eV": 0.88, "magnetic_order_without_4f_moments": "none"}, "run_times": {"this_property": ["Our DFT code, HSE06 single point (20 atoms, 32 k-points): 43 s on 32 vCPUs (AMD EPYC)."]}}